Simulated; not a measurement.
{"material": "amorphous Mg₀.₇Nb₀.₃O₁.₂₄N₀.₁₄ on GaN", "family": "amorphous insulators on GaN and silicon carbide", "design": {"channel": "GaN", "host": "Mg", "guest": "Nb", "share": 0.3, "nitrogen": 0.1}, "what": "one cell of amorphous Mg₀.₇Nb₀.₃O₁.₂₄N₀.₁₄", "formula": "Mg35Nb15N7O62", "method": "Quenched from the melt with the learned potential PET-MAD, which also gave the vibrations, and relaxed with its cell in r²SCAN (our DFT code). The gap with vibrations is from one snapshot, so its difference from the gap at rest is noisy. A gap is at Γ. It passes over one filled level for every 20 anions, and up to as many empty ones that are spread over fewer than ten atoms. The optical permittivity is from r²SCAN in VASP.", "check_against_measurements": {"summary": "Barriers for holes were compared with 18 photoemission values from three groups, mostly of simple oxides on GaN. A change of insulator within one group's values was 0.63 eV off, against 1.03 eV for predicting no change, but among the metal oxides alone it was hardly better than predicting no change. Barriers for electrons failed the same check (1.6 eV off, no better than no change), and oxynitrides, the interface's own dipole and the other properties are unchecked.", "properties": {"barrier for holes": {"bar": "missed, with an error in a change of 0.63 eV, where 0.5 was allowed and predicting no change gives 1.03", "least_change_taken_as_resolved": "0.65 eV"}}, "failed": {"barrier for electrons": "an error in a change of 1.63 eV, against a bar of 0.50 and 1.60 for predicting no change"}}, "known_limit": "Against 12 measured cases on GaN and SiC, ten of this method's conduction edges were within about 0.8 eV, as often high as low. MgO's was about 3 eV too low, and that of an oxide of Al and Ti 1.5 eV too high. So a change in the barrier for electrons between insulators was no better than predicting none.", "caveats": ["By our own rule, a cell is partly crystallised if its cations' strongest Bragg peak is over half a perfect crystal's. Glassy ones have 0.15 to 0.4 of it, and some lie between.", "The hybrid's gaps of these glasses can miss those of real films by about 2 eV either way. Silica's is 9.9 eV against a measured 8.9 (Afanas'ev and Stesmans, 2000), and MgO's barriers on GaN are 2.3 eV for holes and 0.1 for electrons, against a measured 1.2 and 2.8 (Supardan and colleagues, 2019)."], "quench_ps": 14.7, "partly_crystallised": false, "density_g_cm3": 3.692, "optical_permittivity_zz": 3.619, "gap_ev": {"r2scan": 3.447, "hse06": 4.18, "dielectric_dependent_pbe0": 5.158, "dielectric_dependent_pbe0_with_vibrations": 5.078}, "cations": {"Mg": {"anions_around": 4.743, "median_bond_angstrom": 2.053}, "Nb": {"anions_around": 5.4, "median_bond_angstrom": 1.954}}, "largest_force_left_ev_angstrom": 0.051, "structure_from_learned_potential": {"lattice_angstrom": [[11.438, 0.0, 0.0], [0.0, 11.438, 0.0], [0.0, 0.0, 11.438]], "sites_fractional": [["Mg", 0.7762, 0.4785, 0.9366], ["N", 0.0785, 0.6658, 0.401], ["Mg", 0.2339, 0.1838, 0.4972], ["O", 0.3871, 0.7931, 0.5247], ["O", 0.5749, 0.8284, 0.8645], ["O", 0.195, 0.3964, 0.7522], ["O", 0.2466, 0.7583, 0.899], ["Mg", 0.9911, 0.0592, 0.3733], ["O", 0.9878, 0.3747, 0.646], ["Mg", 0.9085, 0.733, 0.6955], ["O", 0.0898, 0.7457, 0.0971], ["Nb", 0.9924, 0.3414, 0.4664], ["O", 0.8205, 0.1323, 0.9562], ["N", 0.3856, 0.2426, 0.5735], ["Nb", 0.0489, 0.9826, 0.6511], ["O", 0.4393, 0.2609, 0.1465], ["O", 0.4311, 0.4835, 0.0485], ["O", 0.8381, 0.3023, 0.4919], ["O", 0.7815, 0.3342, 0.8266], ["O", 0.6781, 0.9059, 0.19], ["O", 0.8209, 0.0504, 0.3515], ["O", 0.8488, 0.6383, 0.9275], ["O", 0.535, 0.3771, 0.355], ["O", 0.7811, 0.5371, 0.3762], ["O", 0.4769, 0.0039, 0.6279], ["Mg", 0.5371, 0.8171, 0.1729], ["Nb", 0.8481, 0.4482, 0.2266], ["O", 0.7619, 0.3154, 0.2643], ["Mg", 0.357, 0.3289, 0.7313], ["Mg", 0.3947, 0.4018, 0.4682], ["Nb", 0.7218, 0.7578, 0.8899], ["Nb", 0.1246, 0.507, 0.6563], ["Mg", 0.9244, 0.2591, 0.017], ["O", 0.1893, 0.3346, 0.1086], ["Nb", 0.4185, 0.6411, 0.5705], ["O", 0.6316, 0.3036, 0.003], ["Mg", 0.064, 0.2368, 0.7353], ["Mg", 0.9866, 0.622, 0.0351], ["O", 0.8873, 0.6227, 0.194], ["O", 0.3096, 0.0954, 0.3609], ["O", 0.3659, 0.954, 0.8396], ["Mg", 0.428, 0.2266, 0.3224], ["Mg", 0.1233, 0.2761, 0.2555], ["O", 0.5859, 0.0722, 0.9597], ["Mg", 0.479, 0.1012, 0.0891], ["O", 0.9017, 0.8102, 0.3126], ["N", 0.995, 0.4246, 0.3101], ["O", 0.6617, 0.8961, 0.4384], ["Mg", 0.9306, 0.991, 0.8701], ["O", 0.4715, 0.6522, 0.738], ["Mg", 0.3599, 0.6691, 0.2923], ["O", 0.699, 0.5042, 0.6729], ["O", 0.6154, 0.5587, 0.9051], ["O", 0.004, 0.1807, 0.1522], ["Mg", 0.1783, 0.5167, 0.3487], ["Mg", 0.4612, 0.3318, 0.9793], ["Mg", 0.2082, 0.7669, 0.495], ["Mg", 0.2462, 0.9255, 0.9556], ["Mg", 0.1535, 0.7575, 0.7577], ["Mg", 0.6812, 0.294, 0.421], ["N", 0.1146, 0.9769, 0.2537], ["O", 0.7936, 0.8975, 0.9198], ["Mg", 0.4983, 0.9157, 0.479], ["Mg", 0.7125, 0.6493, 0.5777], ["Mg", 0.6072, 0.5391, 0.3404], ["O", 0.3419, 0.5702, 0.4361], ["O", 0.3146, 0.2966, 0.9021], ["O", 0.0246, 0.6145, 0.722], ["O", 0.1947, 0.8829, 0.6239], ["O", 0.9621, 0.1004, 0.7364], ["O", 0.5227, 0.6557, 0.2448], ["O", 0.2827, 0.3407, 0.337], ["N", 0.003, 0.8665, 0.756], ["O", 0.1346, 0.5292, 0.9669], ["O", 0.235, 0.6373, 0.6362], ["O", 0.5659, 0.6257, 0.4988], ["O", 0.6265, 0.1226, 0.186], ["O", 0.3338, 0.9949, 0.1059], ["Nb", 0.5586, 0.5003, 0.7518], ["Mg", 0.8098, 0.7905, 0.1629], ["O", 0.4346, 0.7247, 0.0521], ["Nb", 0.1747, 0.371, 0.9527], ["Nb", 0.2974, 0.9652, 0.2649], ["Nb", 0.6662, 0.0245, 0.3199], ["O", 0.0479, 0.2823, 0.9025], ["O", 0.8889, 0.9479, 0.1135], ["Nb", 0.549, 0.5953, 0.0777], ["Nb", 0.0299, 0.0214, 0.1174], ["O", 0.6236, 0.1334, 0.7476], ["O", 0.5166, 0.355, 0.8118], ["O", 0.6371, 0.2953, 0.5903], ["O", 0.6576, 0.4929, 0.1589], ["O", 0.2583, 0.8085, 0.3225], ["O", 0.8824, 0.4189, 0.0629], ["O", 0.2603, 0.5675, 0.204], ["O", 0.1796, 0.1141, 0.6555], ["O", 0.8568, 0.7195, 0.5229], ["Mg", 0.3126, 0.9954, 0.6846], ["Mg", 0.7262, 0.0116, 0.0552], ["O", 0.1399, 0.4458, 0.5041], ["O", 0.0912, 0.0056, 0.9664], ["Nb", 0.6876, 0.2064, 0.8832], ["N", 0.0709, 0.2069, 0.4232], ["Mg", 0.6124, 0.3089, 0.1771], ["O", 0.9733, 0.9568, 0.5085], ["Mg", 0.3328, 0.4092, 0.1816], ["Mg", 0.5325, 0.9897, 0.8123], ["Mg", 0.0919, 0.7904, 0.2569], ["Mg", 0.2329, 0.6586, 0.0468], ["N", 0.5684, 0.1297, 0.4218], ["O", 0.6722, 0.7213, 0.061], ["O", 0.4609, 0.9203, 0.2978], ["O", 0.7432, 0.7316, 0.7267], ["Mg", 0.7934, 0.3527, 0.6534], ["Nb", 0.5328, 0.1673, 0.5844], ["O", 0.4304, 0.4682, 0.6334], ["Mg", 0.8296, 0.8839, 0.4547], ["Mg", 0.4149, 0.7729, 0.8722], ["Nb", 0.9197, 0.6566, 0.3733]]}, "structure_after_r2scan": {"lattice_angstrom": [[11.377, 0.111, -0.048], [0.111, 11.524, -0.082], [-0.048, -0.082, 11.44]], "sites_fractional": [["Mg", 0.7817, 0.4774, 0.9327], ["N", 0.078, 0.6666, 0.3993], ["Mg", 0.2347, 0.1804, 0.5008], ["O", 0.3871, 0.7918, 0.5311], ["O", 0.5746, 0.828, 0.8677], ["O", 0.1995, 0.4031, 0.7549], ["O", 0.2461, 0.7607, 0.9], ["Mg", 0.9883, 0.0643, 0.3741], ["O", 0.99, 0.3748, 0.6465], ["Mg", 0.9072, 0.7376, 0.6911], ["O", 0.0859, 0.7467, 0.098], ["Nb", 0.9942, 0.3429, 0.4658], ["O", 0.8218, 0.1289, 0.9545], ["N", 0.3849, 0.2457, 0.5732], ["Nb", 0.0469, 0.9828, 0.6506], ["O", 0.4395, 0.2628, 0.145], ["O", 0.4309, 0.4847, 0.0471], ["O", 0.8397, 0.3045, 0.4914], ["O", 0.7831, 0.3297, 0.8274], ["O", 0.6744, 0.9059, 0.1879], ["O", 0.8172, 0.0531, 0.3541], ["O", 0.8497, 0.6355, 0.929], ["O", 0.5358, 0.3781, 0.3559], ["O", 0.7826, 0.5395, 0.3782], ["O", 0.4749, 0.0059, 0.6234], ["Mg", 0.5357, 0.8149, 0.1746], ["Nb", 0.8488, 0.4467, 0.2267], ["O", 0.7634, 0.3168, 0.2654], ["Mg", 0.3602, 0.3315, 0.7317], ["Mg", 0.3947, 0.4029, 0.4674], ["Nb", 0.723, 0.7549, 0.8912], ["Nb", 0.1244, 0.5088, 0.6576], ["Mg", 0.9262, 0.2569, 0.0135], ["O", 0.1892, 0.3356, 0.1063], ["Nb", 0.4189, 0.6401, 0.5734], ["O", 0.6336, 0.3002, 0.0048], ["Mg", 0.0624, 0.2351, 0.7341], ["Mg", 0.9881, 0.6208, 0.037], ["O", 0.886, 0.6204, 0.193], ["O", 0.3086, 0.0982, 0.3592], ["O", 0.3657, 0.9537, 0.8393], ["Mg", 0.4263, 0.2288, 0.32], ["Mg", 0.1256, 0.2779, 0.2538], ["O", 0.5856, 0.0743, 0.9581], ["Mg", 0.477, 0.1027, 0.087], ["O", 0.8986, 0.8098, 0.3109], ["N", 0.9967, 0.4237, 0.3092], ["O", 0.6617, 0.899, 0.4374], ["Mg", 0.9273, 0.9916, 0.8693], ["O", 0.4723, 0.6494, 0.7414], ["Mg", 0.3584, 0.6688, 0.2924], ["O", 0.7034, 0.5012, 0.673], ["O", 0.6177, 0.5553, 0.9058], ["O", 0.0059, 0.1812, 0.1507], ["Mg", 0.1787, 0.5161, 0.3483], ["Mg", 0.4636, 0.333, 0.9795], ["Mg", 0.2075, 0.7654, 0.4946], ["Mg", 0.2457, 0.9274, 0.9548], ["Mg", 0.1529, 0.7582, 0.7578], ["Mg", 0.6816, 0.292, 0.4217], ["N", 0.1134, 0.9772, 0.2552], ["O", 0.7964, 0.8917, 0.9242], ["Mg", 0.4981, 0.9083, 0.4795], ["Mg", 0.7167, 0.6434, 0.5767], ["Mg", 0.6073, 0.5384, 0.3411], ["O", 0.3416, 0.5719, 0.4368], ["O", 0.3175, 0.2955, 0.9015], ["O", 0.0221, 0.6169, 0.7203], ["O", 0.1936, 0.8818, 0.6247], ["O", 0.9593, 0.102, 0.7354], ["O", 0.5223, 0.6558, 0.2455], ["O", 0.283, 0.3453, 0.3341], ["N", 0.0009, 0.869, 0.7528], ["O", 0.1355, 0.5295, 0.9673], ["O", 0.235, 0.6366, 0.6369], ["O", 0.5667, 0.6244, 0.5011], ["O", 0.6258, 0.1219, 0.1852], ["O", 0.3329, 0.9951, 0.108], ["Nb", 0.562, 0.4976, 0.7509], ["Mg", 0.8101, 0.7927, 0.1598], ["O", 0.433, 0.7237, 0.0536], ["Nb", 0.176, 0.3716, 0.9506], ["Nb", 0.2964, 0.9662, 0.2662], ["Nb", 0.6632, 0.0248, 0.3199], ["O", 0.0495, 0.2837, 0.9002], ["O", 0.886, 0.9534, 0.1186], ["Nb", 0.5496, 0.5942, 0.0777], ["Nb", 0.0285, 0.0215, 0.1184], ["O", 0.6217, 0.1303, 0.7469], ["O", 0.52, 0.355, 0.8124], ["O", 0.6387, 0.2903, 0.5925], ["O", 0.6554, 0.4918, 0.1625], ["O", 0.2588, 0.8102, 0.3243], ["O", 0.8815, 0.4157, 0.0632], ["O", 0.2587, 0.5689, 0.2032], ["O", 0.1785, 0.1122, 0.6556], ["O", 0.8559, 0.7221, 0.5216], ["Mg", 0.3123, 0.9922, 0.684], ["Mg", 0.7246, 0.0133, 0.0567], ["O", 0.139, 0.448, 0.5047], ["O", 0.0874, 0.004, 0.9662], ["Nb", 0.6873, 0.205, 0.8818], ["N", 0.0735, 0.2091, 0.4227], ["Mg", 0.613, 0.3078, 0.1785], ["O", 0.9739, 0.9591, 0.5055], ["Mg", 0.3327, 0.4117, 0.1792], ["Mg", 0.5326, 0.9886, 0.8129], ["Mg", 0.0913, 0.7917, 0.2581], ["Mg", 0.2318, 0.6609, 0.0461], ["N", 0.5663, 0.1335, 0.4184], ["O", 0.6714, 0.7182, 0.0614], ["O", 0.4601, 0.9182, 0.3012], ["O", 0.7426, 0.7286, 0.7276], ["Mg", 0.7962, 0.3485, 0.6545], ["Nb", 0.5313, 0.1668, 0.5825], ["O", 0.4334, 0.4681, 0.6326], ["Mg", 0.8302, 0.885, 0.4537], ["Mg", 0.4153, 0.7725, 0.874], ["Nb", 0.9188, 0.6576, 0.3707]]}, "run_times": ["r²SCAN and HSE06 on the channel's crystal in our DFT code (4 atoms): 11 s on 16 vCPUs (Intel Xeon).", "melt, quench and vibrations of the glass with PET-MAD, 6 runs (119 atoms): 837 to 2,247 s each on 4 vCPUs (AMD EPYC, Intel Xeon).", "r²SCAN relaxation of the glass in our DFT code, 6 runs (119 atoms): 185 to 485 s each on 16 vCPUs (AMD EPYC, Intel Xeon).", "levels of the glass in our DFT code, once with HSE06 and twice with dielectric-dependent PBE0, 6 runs (119 atoms): 297 to 604 s each on 16 vCPUs (AMD EPYC, Intel Xeon).", "melt and quench of the insulator on the channel with PET-MAD, 10 runs (303 atoms): 1,138 to 1,706 s each on 16 vCPUs (AMD EPYC, Intel Xeon).", "r²SCAN relaxation of the stack in our DFT code, 10 runs (393 atoms): 317 to 903 s each on 16 vCPUs (AMD EPYC, Intel Xeon)."]}